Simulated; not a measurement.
{"formula": "C12H10O12Pb3", "space_group": "C2/c", "property": "refractive index and optical absorption", "method": {"name": "r²SCAN+rVV10 by independent particles, moved to HSE06's gap, without excitons, local fields, phonons or spin–orbit coupling", "program": "dft", "known_error": "In our tests on 54 crystals with direct gaps over 1.2 eV, it missed the refractive index measured below the gap by 3% on average, while Abbe numbers were about a quarter too high, and absorption near the edge was often only half the measured."}, "notes": ["Local fields would lower the index and the absorption most for light polarised perpendicular to its layers. In our tests on four layered semiconductors, that index less the one within the layers was 0.2 to 0.6 too high, so a large birefringence may be half the real one, and a small one many times too small or of the wrong sign. If p, d or f levels of Pb form a band edge, spin–orbit coupling mixes them, which can brighten a weak or forbidden transition, though not one that parity forbids.", "The onsets share the error of HSE06's gap. In our tests on 56 compounds of Tl, Pb or Bi, HSE06 without spin–orbit coupling missed the measured gap by 0.5 eV on average, and was usually too wide.", "The remaining notes are on the crystal's structure and ground state.", "The gap in r²SCAN+rVV10 is typically 20 to 30% too narrow, by our tests.", "With spin–orbit coupling a gap in r²SCAN+rVV10 is usually too narrow, so it needn't be nearer the real one than the gap without."], "caution": "Some of these results are doubtful; see the notes after them.", "structure": {"cell": {"a": 19.388, "b": 8.115, "c": 9.705, "beta": 92.88}, "sites": [["Pb", "4e", 0, 0.0355, 0.25], ["Pb", "8f", 0.1849, 0.0345, 0.5448], ["H", "8f", 0.0211, 0.3895, 0.8349], ["H", "8f", 0.0561, 0.5002, 0.9743], ["H", "8f", 0.0923, 0.4389, 0.1987], ["H", "8f", 0.1728, 0.3898, 0.9359], ["H", "8f", 0.1827, 0.4653, 0.1988], ["C", "8f", 0.0465, 0.2416, 0.0059], ["C", "8f", 0.0623, 0.3868, 0.9163], ["C", "8f", 0.1323, 0.3882, 0.8533], ["C", "8f", 0.1388, 0.4551, 0.2651], ["C", "8f", 0.1476, 0.2432, 0.7619], ["C", "8f", 0.1514, 0.3, 0.3488], ["O", "8f", 0.0059, 0.2663, 0.1007], ["O", "8f", 0.0721, 0.1014, 0.9806], ["O", "8f", 0.1016, 0.1895, 0.6754], ["O", "8f", 0.1317, 0.1615, 0.3029], ["O", "8f", 0.1847, 0.3139, 0.4644], ["O", "8f", 0.2085, 0.1878, 0.7672]], "relaxed_in": "r²SCAN+rVV10", "starting_structure": "a measured one from the Crystallography Open Database"}, "values": {"refractive_index_at_long_wavelengths": 1.83, "electronic_permittivity": 3.36, "refractive_index_at_589_nm": 1.87, "refractive_index_at_589_nm_by_polarisation": {"at 22° from a": 1.84, "at 25° from c": 1.87, "along b": 1.89}, "birefringence_at_long_wavelengths": 0.05, "birefringence_at_589_nm": 0.053, "abbe_number": 36, "onset_of_direct_absorption_at_1_per_μm_eV": 5.41, "onset_above_band_gap_eV": 0.11, "onset_of_direct_absorption_at_10_per_μm_eV": 5.67, "direct_absorption_at_589_nm_per_μm": 0, "efficiency_of_an_ideal_solar_cell_0.5_μm_thick_by_direct_absorption_percent": 0.0}, "ground_state": {"method": "r²SCAN+rVV10", "program": "dft", "energy_above_hull_meV_per_atom": 115, "magnetic_order": "none"}, "notes_on_the_results": {"notes": ["Every transition is moved up by 0.95 eV, which makes the least direct gap 5.32 eV, as in HSE06. That is also its band gap, to within 0.02 eV.", "The transition across r²SCAN+rVV10's least direct gap, at Γ, is weak: its Kane energy 2|p|²/m is 0.07 eV, as a mean over polarisations. The first transition at that point whose mean Kane energy is 1 eV or more lies 0.55 eV higher.", "The polarisations' onsets lie close together: their spread, from where one reaches 1 per μm to where all do, is 0.08 eV.", "Up to 12 eV, the mean ε₂, smoothed by 0.1 eV, has a peak of 5.2 at 7.5 eV.", "Spin–orbit coupling, which is left out, narrows the least direct gap by 0.35 eV, and may move the onsets by as much.", "The remaining notes are on the crystal's structure and ground state.", "The ground state's band edges weren't searched for again with spin–orbit coupling, so its gap with that may be too wide."]}, "run_times": {"this_property": ["HSE06 single point with band energies (74 atoms, 6 k-points, bands at 6 k-points): 50 s on 16 vCPUs (AMD EPYC).", "r²SCAN+rVV10 single point with independent-particle optics (74 atoms, 30 k-points, 354 bands, k·p interpolation between the k-points): 66 s on 16 vCPUs (AMD EPYC).", "r²SCAN+rVV10 single point with independent-particle optics (74 atoms, 30 k-points, 1 k-point for the optics, 113 empty bands): 56 s on 16 vCPUs (AMD EPYC).", "Together these used 46 vCPU-minutes."]}}